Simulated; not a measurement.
{"formula": "La2YGa", "space_group": "Cmcm", "property": "magnetic ground state among collinear orders", "method": {"name": "r²SCAN", "program": "dft", "known_error": "On metals with no moment on V to Ni or in an f shell in our tests, it told rightly whether a magnet has a net moment or is an antiferromagnet in 4 of 7, gave moments to 7 of 18 that have no magnetic order, and made weak magnets' moments several times too large. Its competing phases and elements may have used any of our builds. Put on one zero, their energies agreed within 0.13 meV per atom in nine of ten, but about one magnetic run in fifty ended in another state."}, "notes": ["The moments are spins alone, and a site's is that within a sphere whose radius is about 0.4 of its atom's shortest bond.", "The polarisation is averaged over about 0.1 eV.", "r²SCAN can give a metal moments that are too large, or that the real one lacks, and can choose the wrong order."], "caution": "Some of these results are doubtful; see the notes after them.", "values": {"magnetic_order": "ferromagnetic", "kind_of_order_is_decided_in_this_method": false, "net_moment_μB_per_formula_unit": 0.58, "magnetisation_T": 0.053, "site_moments_μB": {"La": 0.12}, "spin_polarisation_at_fermi_level_percent": 24, "list_of_orders": [{"order": "parallel spins", "energy_meV_per_magnetic_atom": 0}, {"order": "no moments", "energy_meV_per_magnetic_atom": 31}]}, "structure": {"cell": {"a": 4.291, "b": 12.515, "c": 9.583}, "sites": [["La", "8f", 0, 0.1414, 0.0649], ["Y", "4c", 0, 0.4265, 0.25], ["Ga", "4c", 0, 0.7623, 0.25]], "relaxed_in": "r²SCAN", "starting_structure": "a calculated one from the Alexandria database"}, "ground_state": {"method": "r²SCAN", "program": "dft", "energy_above_hull_meV_per_atom": 77}, "notes_on_the_results": {"notes": ["A rougher run with slight opposed spins ended close enough in energy to parallel spins that those may not be the lowest, so the kind of order isn't decided.", "By their coarse meshes of k-points, the list's energies can be several meV off.", "This is the lowest state found from seven collinear starts. The list's distances and energies, per La, are from rougher runs with fewer k-points, on the structure relaxed from parallel spins. With the two compared states relaxed and with the full k-points, the best other state lies 28 meV per La higher. One rougher run, whose opposed spins are slight within the atomic spheres, ended 11.7 meV per La above parallel spins, and isn't counted among the other states. So parallel spins may lead by less or not at all."]}}